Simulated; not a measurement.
{"formula": "Fr4NaHg3F12", "space_group": "Im-3m", "property": "electric field gradients and quadrupole couplings", "method": {"name": "r²SCAN", "program": "dft", "known_error": "These runs use the DFT code's usual PAW data, as the ground state did."}, "notes": ["The gradients are for atoms at rest. Vzz is the tensor's principal value of largest size. A coupling is the size of eQVzz/h, for the isotope's tabulated quadrupole moment Q (Stone, IAEA, INDC(NDS)-0833, 2021). A site's number counts its element's sites in the structure's order.", "Spin–orbit coupling is left out, which can move the gradients at and beside Hg. In our tests it moved some heavy elements' by next to nothing, and Bi's in Bi₂Se₃ by over half.", "We haven't compared a gradient at Fr and Hg with measurement, so the known error doesn't cover it.", "The gradients are those of the magnetic state, whose order, uneven filling of the orbitals or slight distortion can give a site a gradient or an asymmetry that the structure's symmetry forbids. Where it makes a site's atoms differ, the largest is given. An NQR line leaves out the hyperfine field of that order, which would split it.", "The remaining notes are on the crystal's structure and ground state.", "Nearly all the compounds of Fr from which the hull is built are copies of like elements' compounds, so a missing competing phase is likelier than usual.", "Without a U, r²SCAN can turn an insulating oxide or halide with moments into a metal.", "r²SCAN can give a metal moments that are too large, or that the real one lacks, and can choose the wrong order."], "caution": "Some of these results are doubtful; see the notes after them.", "values": {"sites": {"Fr": {"Vzz_1e21_V_per_m2": -1.91, "asymmetry": 0.0}, "Na": {"Vzz_1e21_V_per_m2": 0.0}, "Hg": {"Vzz_1e21_V_per_m2": -11.1, "asymmetry": 0.0, "Vzz_axis": "along ⟨100⟩ (towards a neighbouring F)", "isotope": "201Hg", "quadrupole_coupling_size_MHz": 104, "highest_NQR_line_MHz": 52.0}, "F1": {"Vzz_1e21_V_per_m2": 14.0, "asymmetry": 0.0}, "F2": {"Vzz_1e21_V_per_m2": 12.6, "asymmetry": 0.0}}}, "structure": {"cell": {"a": 9.174}, "sites": [["Fr", "8c", 0.25, 0.25, 0.25], ["Na", "2a", 0, 0, 0], ["Hg", "6b", 0, 0.5, 0.5], ["F", "12d", 0.25, 0, 0.5], ["F", "12e", 0.2617, 0, 0]], "relaxed_in": "r²SCAN", "starting_structure": "a guess, made by putting other elements into another crystal's structure, with its cell estimated from like compounds, by learned potentials and a fit to DFT's volumes"}, "ground_state": {"method": "r²SCAN", "program": "dft", "energy_above_hull_meV_per_atom": 0, "magnetic_order": "ferromagnetic", "kind_of_order_is_decided_in_this_method": false}, "notes_on_the_results": {"notes": ["Among the atoms of Hg, Vzz lies along 3 different directions.", "At Fr, F1 and F2, a coarser mesh of k-points may change the gradient by up to a quarter, or by 0.04 × 10²¹ V/m² where it is small.", "The remaining notes are on the crystal's structure and ground state.", "The ground state's Fermi level lies about 0.2 eV below a gap of about 2.5 eV, with 1 hole between them for every 20 atoms. A functional without exact exchange, or a high symmetry, can spread out a carrier that the real crystal traps."]}, "run_times": {"this_property": ["r²SCAN single point with electric field gradients (20 atoms, 8×8×8 k-mesh, spin-polarised): 61 s on 4 vCPUs (Intel Xeon).", "r²SCAN single point with electric field gradients on a coarser k-mesh as a check (20 atoms, 7×7×7 k-mesh, spin-polarised): 82 s on 4 vCPUs (Intel Xeon).", "Together these used 9.5 vCPU-minutes."]}}